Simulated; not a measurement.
{"formula": "Cu3MgCr4O12", "space_group": "Im-3", "property": "relaxed structure and formation energy", "method": {"name": "r²SCAN+U (U = 3 eV on Cu and 1 eV on Cr)", "program": "dft", "known_error": "On oxides, oxysalts and halides of mono- and divalent Cu in our tests, each left out of the fit of its elements' energies, it missed measured formation enthalpies by 0.02 eV per atom on average. Its competing phases and elements may have used any of our builds. Put on one zero, their energies agreed within 0.13 meV per atom in nine of ten, but about one magnetic run in fifty ended in another state."}, "notes": ["A learned potential took the relaxation's first steps, and DFT finished it. No distortion of lower symmetry was looked for, except any that an order of spins or orbitals brings, so the crystal may be unstable against one.", "The hull is built from a list of measured and predicted phases of these elements, in the same method. Most of those were relaxed by a learned potential and then loosely by DFT, which in a few left the potential's cell as it was.", "The energies of the metals with a U, and of O₂, F₂ and Cl₂, each have a shift that is fitted to measured formation enthalpies.", "The states at the Fermi level are averaged over about 0.1 eV.", "The formation energy is relative to Cu's fitted energy, hcp Mg, Cr's fitted energy and O₂'s fitted energy.", "Our list of phases has no other structure of this formula, so none was compared.", "r²SCAN+U can choose the wrong magnetic order, or give one to a crystal that really has none."], "caution": "Some of these results are doubtful; see the notes after them.", "values": {"formation_energy_eV_per_atom": -1.703, "energy_above_hull_meV_per_atom": 109, "band_gap_eV": 0.0, "states_at_fermi_level_per_eV_per_atom": 0.51, "unenhanced_sommerfeld_coefficient_mJ_per_K2_per_mol_of_atoms": 1.21, "density_g_per_cm3": 5.47, "volume_Å3_per_atom": 9.34, "magnetic_order": "antiferromagnetic", "kind_of_order_is_decided_in_this_method": true, "net_moment_μB_per_formula_unit": 0.0, "dimensions_of_bonding": 3, "is_polar": false, "nearest_neighbours_Å": {"Cu–O": 1.87, "Cr–O": 1.93, "Mg–O": 2.53}, "neighbours": {"Cu": "4 O at 1.87 Å [CuO₄ square, angles 83 to 97°]", "Mg": "12 O at 2.53 Å [MgO₁₂ icosahedron]", "Cr": "6 O at 1.93 Å [CrO₆ octahedron]", "O": "1 Cu at 1.87 Å, 2 Cr at 1.93 Å and 1 Mg at 2.53 Å"}, "shortest_distances_of_other_pairs_Å": {"Cu–Cr": 3.12, "Mg–Cr": 3.12, "Cu–Cu": 3.6, "Cu–Mg": 3.6, "Cr–Cr": 3.6}, "lowest_mixture_of_other_formulas": [{"formula": "CrO2", "space_group": "P4_2/mnm", "share_of_atoms": 0.375, "formation_energy_eV_per_atom": -2.077, "structure_is_from": "the Materials Project"}, {"formula": "CuO", "space_group": "C2/c", "share_of_atoms": 0.3, "formation_energy_eV_per_atom": -0.813, "structure_is_from": "the Materials Project"}, {"formula": "MgCr2O4", "space_group": "Fd-3m", "share_of_atoms": 0.175, "formation_energy_eV_per_atom": -2.621, "structure_is_from": "the Materials Project"}, {"formula": "MgCrO4", "space_group": "Cmcm", "share_of_atoms": 0.15, "formation_energy_eV_per_atom": -2.205, "structure_is_from": "the Materials Project"}], "energy_above_that_mixture_meV_per_atom": 109}, "structure": {"cell": {"a": 7.202}, "sites": [["Cu", "6b", 0, 0.5, 0.5], ["Mg", "2a", 0, 0, 0], ["Cr", "8c", 0.25, 0.25, 0.25], ["O", "24g", 0, 0.1727, 0.3059]], "relaxed_in": "r²SCAN+U (U = 3 eV on Cu and 1 eV on Cr)", "before_relaxation": {"source": "a calculated one from the Alexandria database", "space_group": "Im-3", "cell": {"a": 7.347}, "sites": [["Cu", "6b", 0, 0.5, 0.5], ["Mg", "2a", 0, 0, 0], ["Cr", "8c", 0.25, 0.25, 0.25], ["O", "24g", 0, 0.1677, 0.3087]]}}, "notes_on_the_results": {"notes": ["Through its 4 O, Cu shares edges with 2 Mg, and corners with 8 Cr. Through its 12 O, Mg shares faces with 8 Cr, and edges with 6 Cu. Through its 6 O, Cr shares faces with 2 Mg, and corners with 6 Cu and 6 Cr (Cr–O–Cr 138°).", "Occupations of the d shells' natural orbitals, out of 1 for each spin, with U = 1 eV on Cr and 3 eV on Cu: Cu, 1.00 × 2, 0.99, 0.98, 0.66 in both spins; Cr, majority 0.91 × 2, 0.86, 0.33 × 2 and minority 0.28 × 2, 0.15, 0.12 × 2.", "The electrons with a U may settle in several states, and this is the lowest that a search found in this cell.", "Its Fermi level lies about 0.2 eV below a gap of about 0.5 eV, with 2 holes between them for every 40 atoms.", "The crystal comes out as a metal with its U, which suits insulators: a U favours moments, and an order of charges or orbitals that would open a gap can be missed."]}, "run_times": {"relaxation_and_ground_state": ["The learned potential PET-OMat, first guess at the structure, which DFT may not use (20 atoms): 9 s on 4 vCPUs (Intel Xeon).", "r²SCAN+U single point, 13 runs: from 10 s (20 atoms, 6×6×6 k-mesh, light settings) to 39 s (40 atoms, 3×3×3 k-mesh, spin-polarised, light settings) on 4 vCPUs (Intel Xeon), summing to 5.8 min.", "r²SCAN+U single point, 19 runs (spin-polarised): from 8 s (20 atoms, 6×6×6 k-mesh, light settings) to 71 s (40 atoms, 108 k-points, light settings) on 16 vCPUs, summing to 7.2 min.", "r²SCAN+U search for the lowest filling of the orbitals, 2 runs (spin-polarised, light settings): 55 s (40 atoms, 2×2×2 k-mesh) and 2.1 min (20 atoms, 3×3×3 k-mesh) on 4 vCPUs (Intel Xeon).", "r²SCAN+U relaxation, 2 runs (spin-polarised, 5 steps): 18 s (40 atoms, 5×5×5 k-mesh) and 19 s (20 atoms, 6×6×6 k-mesh) on 16 vCPUs.", "r²SCAN+U single point with band energies (40 atoms, 250 k-points, bands at 65 k-points, spin-polarised): 33 s on 16 vCPUs (AMD EPYC).", "Together these used 2.8 vCPU-hours."]}}